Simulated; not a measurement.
{"formula": "Ba2ZnF6", "space_group": "I4/mmm", "property": "point defect", "of": {"defect": "O on F's site", "site": ["F", "4c", 0, 0.5, 0]}, "method": {"name": "r²SCAN supercell at one k-point, searched from several starting structures in PBEsol, relaxed in VASP, given its energies by single points in our DFT code, corrected for its size, and set against HSE06's band edges", "program": "VASP 6.6.1 for the supercells' structures, with our DFT code for their energies, our DFT code for the band edges and the permittivity, and pydefect 0.10.1 for the correction", "known_error": "Twenty-four acceptors' levels were 0.26 eV from measured ones on average, and mostly too deep; formation energies were 0.5 eV off for Schottky and Frenkel pairs, nearly all in halides, and a like calculation of neutral oxygen vacancies was 0.8 eV off. All those tests but the oxygen vacancies' had VASP's energies for the supercells, and not our DFT code's. The cells weren't relaxed again in our DFT code, which would usually change the energies only slightly. A capture's relaxation and emission peak are more sensitive to that."}, "notes": ["Charges from +1 to −1 were calculated, in a supercell of 81 atoms whose images lie 11.8 Å apart. There, at one mean-value k-point, away from Γ, VASP relaxed twelve defect structures with PBEsol, and then, with r²SCAN, the best at each charge that the defect held. A relaxation stops, often at its first step in the second functional, once it is predicted to gain under 4 meV more in the first or 8 meV in the second, and that gain is counted. One that runs out of steps may have up to 50 meV left. The size correction (after Kumagai and Oba) uses a static permittivity of 14.6 to 15.9 by axis. Of three sites it is on the one that is lowest at a charge of −1, by 0.43 and 1.41 eV in PBEsol. Its other charges were started only there, and on another site its levels may differ.", "The remaining notes are on the crystal's structure and ground state.", "The gap of a halide in r²SCAN is typically 25 to 35% too narrow, by our tests."], "caution": "Some of these results are doubtful; see the notes after them.", "values": {"host_band_gap_eV": 7.33, "stable_charges": [1, 0, -1], "transition_levels": [{"charges": "+1/0", "above_valence_band_eV": 0.89, "below_conduction_band_eV": 6.45}, {"charges": "0/-1", "above_valence_band_eV": 2.57, "below_conduction_band_eV": 4.77}], "formation_energy_with_fermi_level_at_valence_band_top_eV": {"+1": null, "0": 2.03, "-1": 4.59}, "formation_energy_with_fermi_level_in_mid_gap_eV": 0.93, "growth_for_these_energies": {"favours_the_defect": "most", "chemical_potentials_from_elements_at_0_K_eV": {"O": -1.1, "F": -2.87}, "in_equilibrium_with": ["O₂ gas at 1000 K and 1 bar", "solid BaF₂ from the Materials Project", "solid Ba₆Zn₇F₂₆ from the Materials Project", "solid ZnO from the Materials Project"]}, "unpaired_electrons": {"+1": null, "0": 1, "-1": 0}, "capture_of_a_carrier": {"charge_before": 0, "captures": "electron", "zero_phonon_line_eV": 4.77, "relaxation_energy_eV": null, "mean_phonon_energy_meV": null, "huang_rhys_factor": null, "classical_barrier_to_nonradiative_capture_eV": null, "emission_peak_if_radiative_eV": null, "emission_width_at_300_K_eV": null}}, "structure": {"cell": {"a": 4.122, "c": 15.965}, "sites": [["Ba", "4e", 0, 0, 0.3496], ["Zn", "2a", 0, 0, 0], ["F", "4c", 0, 0.5, 0], ["F", "4d", 0, 0.5, 0.25], ["F", "4e", 0, 0, 0.1212]], "relaxed_in": "r²SCAN", "starting_structure": "a calculated one from the Materials Project"}, "ground_state": {"method": "r²SCAN", "program": "our DFT code", "energy_above_hull_meV_per_atom": 4, "magnetic_order": "none"}, "notes_on_the_results": {"notes": ["Aligned by the mean electrostatic potential, HSE06's valence-band top lies 1.30 eV below r²SCAN's, and its conduction-band bottom 0.38 eV above r²SCAN's, whose gap is 5.65 eV with the supercell's settings. Unless it is said below, a deep level stays put while those edges move, so its depth changes by that edge's shift.", "The formation energies and levels are from single points in our DFT code with r²SCAN, at the same k-point, on the structures that VASP relaxed: the perfect cell's and the defect's at charges of +1, 0 and −1. The elements' energies are our DFT code's too, as the chemical potentials are. The structures, the spins, the orbitals that decide which states count and the relaxation that follows a capture are VASP's. So are r²SCAN's own gap and band edges above, and the energy by which the perfect crystal traps a carrier, which therefore compares only roughly with the energies here.", "At a charge of −1, it has 2 Zn at 1.92 Å, where F had 2 Zn at 2.06 Å. At a charge of 0, with one unpaired electron and 86% of the atoms' spin on one O, it has 2 Zn at 2.05 Å, where F had 2 Zn at 2.06 Å. At a charge of +1, it has 1 F at 1.50 Å and 1 Zn at 1.89 Å, where F had 2 Zn at 2.06 Å (of which 1 Zn is now 3.36 Å away), and lies 1.6 Å off the site, and one F atom has moved 2.1 Å towards the defect's site.", "These energies put the crystal 4 meV per atom above its competing phases of other formulas, which is within the functional's error, so it is taken as level with them, which narrows the chemical potentials' range or fixes them.", "At a charge of 0 the defect can capture an electron from the conduction-band bottom, which frees 4.77 eV. The energy that the atoms then give to phonons is too sensitive to the small forces that were left on the initial structure, so it isn't given, and nor is what follows from it. Any error in HSE06's gap passes into these energies. The electron is taken from its band's edge, though by this method it first traps itself in this crystal, by 1.12 eV, which would lower the zero-phonon line by as much.", "F₂ and O₂ are taken as no richer than at 1000 K and 1 bar, and all else is at 0 K. With the Fermi level less than 2.74 eV below the conduction-band bottom its energy is below zero, so it would form until it had pushed the Fermi level back.", "The level (+1/0) lies inside r²SCAN's own valence band, and would leave the gap if it moved with that edge to HSE06's. By this method, the last hole at a charge of +1 is bound hardly more deeply, if at all, than one that traps itself in the perfect crystal, which gains 1.17 eV with its self-interaction avoided. So it may belong or pass to the host, and that charge may not be stable. Only the nearest neighbours are listed, so longer bonds may be left out. HSE06 often makes so wide a gap too narrow, by a few tenths of an eV or, in the widest, by over 2 eV, so levels may lie further from one edge or both than is given, and one just inside the true gap may be missed. The edges' error also passes into the formation energies of charged states, and of those with a shallow or localised carrier.", "Another form of this crystal is 5 meV per atom lower, so this one may be unstable to a distortion that this supercell can't hold.", "With two or more holes, this defect may have a lower structure than the search found, since the atoms around it can then bond or move in more ways than were tried. So the values that this is likeliest to change aren't given, and the others are for the structures that were found."]}, "run_times": {"this_property": ["Our DFT code, r²SCAN single point, 5 runs: from 5 s (9 atoms, 64 k-points) to 3.7 min (81 atoms, 1 k-point, spin-polarised) on 4 vCPUs, summing to 7.5 min.", "Our DFT code, HSE06 single point with band energies (9 atoms, 75 k-points, bands at 1 k-point): 26 s on 16 vCPUs (AMD EPYC).", "Our DFT code, r²SCAN single point with band energies (9 atoms, 147 k-points, bands at 4 k-points): 6 s on 4 vCPUs (AMD EPYC).", "Our DFT code, r²SCAN DFPT Γ-point phonons, permittivity and Born charges with their ground state (9 atoms, 64 k-points, further k-points of its own for the field's response): 30 s on 4 vCPUs (AMD EPYC).", "pydefect, finite-size charge corrections, 12 runs: 2 to 3 s each on 4 vCPUs, summing to 32 s.", "Its runs, timed or not, include those on the perfect crystal, and any on an element, but not those behind its hull of competing phases."]}}